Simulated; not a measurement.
{"formula": "CaCoNp2N4", "space_group": "Cmcm", "property": "band gap", "method": {"name": "HSE06, without phonons or spin–orbit coupling", "program": "dft", "known_error": "We have no test on such magnets, and in our tests on four magnetic dioxides of actinides HSE06 missed the measured gap by 0.3 eV on average."}, "notes": ["The least direct gap is taken within one spin.", "HSE06 can open a false gap in a magnetic chalcogenide, pnictide or intermetallic compound of V, Cr, Fe, Co or Ni that is really a metal, or make a real gap far too wide: in one of our tests three times the measured one.", "HSE06 with spin–orbit coupling isn't set up here for magnets.", "Spin–orbit coupling, which is left out, splits a partly filled f shell, and may change this gap markedly.", "Coordinates of k are in the reciprocal axes of the conventional cell.", "The remaining notes are on the crystal's structure and ground state.", "A partly filled 5f shell has several states in r²SCAN, and a calculation can end in one that is up to 0.1 eV per atom above the lowest, with another gap and another ranking of the magnetic orders. In our tests, r²SCAN's volumes for metals with moments on uranium, plutonium or americium ran from 6% too small to 15% too large.", "The ground state's moments on neptunium are the spins alone, without the orbital moments that spin–orbit coupling brings. The real moments on neptunium, and their order, may be quite different, and in many such metals they vanish.", "DFT can miss strong correlation in the 5f bands of neptunium, so the real states at the Fermi level may be quite different.", "r²SCAN can give a metal moments that are too large, or that the real one lacks, and can choose the wrong order.", "r²SCAN puts the magnetic metals Cr, Fe and Co too low in energy beside many of their compounds, so this crystal's energy above the hull may be too high."], "caution": "Some of these results are doubtful; see the notes after them.", "values": {"band_gap_eV": 0.05, "gap_type": "indirect", "valence_top_at": "zone-boundary point k = (0, 1, 0)", "conduction_bottom_at": "zone-boundary point k = (0.5, 0.5, 0)", "least_direct_gap_eV": 0.17, "least_direct_gap_at": "zone-boundary point k = (0.5, 0.5, 0)", "band_gap_with_spin_orbit_eV": null}, "structure": {"cell": {"a": 3.489, "b": 11.358, "c": 11.378}, "sites": [["Ca", "4c", 0, 0.0924, 0.25], ["Co", "4c", 0, 0.8304, 0.25], ["Np", "8f", 0, 0.3696, 0.0581], ["N", "4a", 0, 0, 0], ["N", "4c", 0, 0.4359, 0.25], ["N", "8f", 0, 0.2597, 0.6073]], "relaxed_in": "r²SCAN", "starting_structure": "a calculated one from the Alexandria database"}, "ground_state": {"method": "r²SCAN", "program": "dft", "energy_above_hull_meV_per_atom": 116, "band_gap_eV": 0.0, "band_gap_with_spin_orbit_eV": 0.0, "magnetic_order": "ferrimagnetic"}, "notes_on_the_results": {"notes": ["Both edges belong to the majority spin.", "HSE06's state is the lower of two that were found with the d or f orbitals filled differently, by 3 meV per atom.", "The remaining notes are on the crystal's structure and ground state.", "Without a U, r²SCAN may turn an insulating nitride with moments into a metal: in our tests HSE06 opened a gap of over 0.3 eV in 12 of 40 such metals.", "Spin–orbit coupling takes the ground state's density of states at the Fermi level from 0.41 to 0.55 per eV per atom."]}, "run_times": {"this_property": ["HSE06 single point with band energies (16 atoms, 96 k-points, bands at 6 k-points, spin-polarised): 18 min on 16 vCPUs (Intel Xeon).", "HSE06 single point with band energies, 2 runs (16 atoms, 96 k-points, spin-polarised): 10 min (bands at 6 k-points) and 11 min (bands at 7 k-points) on 32 vCPUs (AMD EPYC).", "PBEsol+U single point, 2 runs (16 atoms, 12 k-points, spin-polarised): 12 to 52 s each on 4 vCPUs (AMD EPYC).", "PBEsol+U search for the lowest filling of the orbitals (16 atoms, 12 k-points, spin-polarised, light settings): 70 s on 4 vCPUs (AMD EPYC).", "Together these used 16 vCPU-hours."]}}